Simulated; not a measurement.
{"formula": "NiP4", "space_group": "C2/m", "property": "orbital make-up of the electronic states", "method": {"name": "r²SCAN, with Löwdin's projections of the states", "program": "our DFT code", "known_error": "In our tests on 61 crystals, our DFT code and VASP agreed within 0.05 eV on a centre and 1 point on a share nine times in ten, but another choice of orbitals often changes a share by 10 to 60% of itself, and typically moves a centre by 0.1 eV, or by 0.3 for an early metal's d and 0.7 for a metal's p."}, "notes": ["Our DFT code projects the states on free atoms' orbitals, made orthogonal by Löwdin's method, and our own script averages over energy, so counts and shares are approximate.", "A shell's centre is the mean energy of the middle 80% of its filled states, over all its element's atoms, and its marks are the means around their 10% and 90% points. Its count includes its share of the bonds, so a formally empty shell has one too.", "Energies are from the Fermi level, and states are counted down to −12 eV, or −17 for P 3p. A shell may have gaps between its marks, so its centre is a mean and needn't be a level. Weight in a distant band can pull a mark far out, and the centre too.", "Densities of states are of both spins, and are converged to about 5%, except beside narrow peaks and in dips. Those at the Fermi level are averaged over about 0.1 eV, so beside a steep edge they take in its tail.", "The rest of the states lies in shells that aren't named, such as most elements' outer s, or in no orbital, as between the atoms. Most metals' empty p shells aren't projected on, so their neighbours' counts and shares take in part of that weight."], "values": {"filled_shells": {"Ni 3d": {"electrons_per_atom": 8.8, "centre_eV": -3.08, "lower_mark_eV": -4.9, "upper_mark_eV": -1.4}, "P 3p": {"electrons_per_atom": 3.4, "centre_eV": -5.37, "lower_mark_eV": -11.0, "upper_mark_eV": -2.0}}, "states_at_the_fermi_level_per_eV_per_atom": 0.52, "mean_states_per_eV_per_atom_in_ranges_from_the_fermi_level": {"−1.5 to 0 eV": 0.28, "−0.3 to 0 eV": 0.55, "0 to 0.3 eV": 0.47, "0 to 1.5 eV": 0.41}, "shares_at_the_fermi_level_percent": {"P 3p": 47, "Ni 3d": 32, "the rest": 21}, "states_at_the_fermi_level_per_eV_per_atom_of_its_element": {"Ni 3d": 0.84, "P 3p": 0.3}}, "structure": {"cell": {"a": 9.691, "b": 3.616, "c": 4.724, "beta": 110.44}, "sites": [["Ni", "2a", 0, 0, 0], ["P", "4i", 0.2279, 0, 0.3435], ["P", "4i", 0.4373, 0, 0.2553]], "relaxed_in": "r²SCAN", "starting_structure": "a calculated one from the Alexandria database"}, "ground_state": {"method": "r²SCAN", "program": "our DFT code", "energy_above_hull_meV_per_atom": 88, "magnetic_order": "none"}, "notes_on_the_results": {"notes": ["Within 1.5 eV of the Fermi level the density of states, per eV and atom and averaged over about 0.1 eV, is highest (0.56) at −0.30 eV. Within 1.5 eV of the Fermi level it is lowest (0.032) at −1.15 eV.", "The remaining notes are on the crystal's structure and ground state.", "Another structure of this formula, one from Alexandria in space group P2_1/c, lies 45 meV per atom below the crystal."]}, "run_times": {"this_property": ["Our DFT code, r²SCAN single point with density of states (5 atoms, 968 k-points, 6,000-point k-mesh for the density of states): 10 s on 16 vCPUs (AMD EPYC)."]}}